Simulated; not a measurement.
{"formula": "K2LiTe2", "space_group": "C2/m", "property": "relaxed structure and formation energy", "method": {"name": "r²SCAN+rVV10", "program": "dft"}, "notes": ["A learned potential took the relaxation's first steps, and DFT finished it. No distortion of lower symmetry was looked for, except any that an order of spins or orbitals brings, so the crystal may be unstable against one.", "The values with spin–orbit coupling rest on a further run, with no atom moved. All the others leave it out.", "The hull is built from a list of measured and predicted phases of these elements, in the same method. Most of those were relaxed by a learned potential and then loosely by DFT, which in a few left the potential's cell as it was.", "A label such as K1 counts that element's sites, in the structure's order.", "The formation energy is relative to bcc K, bcc Li and trigonal Te.", "Our list of phases has no other structure of this formula, so none was compared.", "The gap in r²SCAN+rVV10 is typically 20 to 30% too narrow, by our tests."], "structure": {"cell": {"a": 12.721, "b": 4.872, "c": 11.663, "beta": 108.37}, "sites": [["K", "4i", 0.0135, 0, 0.3441], ["K", "4i", 0.1738, 0, 0.0958], ["Li", "4i", 0.2602, 0, 0.5906], ["Te", "4i", 0.3267, 0, 0.3892], ["Te", "4i", 0.4668, 0, 0.106]], "relaxed_in": "r²SCAN+rVV10", "before_relaxation": {"source": "a calculated one from the Alexandria database", "space_group": "C2/m", "cell": {"a": 12.875, "b": 4.925, "c": 12.002, "beta": 107.04}, "sites": [["K", "4i", 0.0096, 0, 0.3371], ["K", "4i", 0.1724, 0, 0.0973], ["Li", "4i", 0.2538, 0, 0.5809], ["Te", "4i", 0.3234, 0, 0.3852], ["Te", "4i", 0.4628, 0, 0.1018]]}}, "values": {"formation_energy_eV_per_atom": -1.098, "energy_above_hull_meV_per_atom": 63, "cohesive_energy_eV_per_atom": 2.79, "band_gap_eV": 1.5, "gap_is_direct": false, "least_direct_gap_eV": 1.61, "density_g_per_cm3": 3.3, "volume_Å3_per_atom": 34.3, "magnetic_order": "none", "formation_energy_with_spin_orbit_eV_per_atom": -1.093, "band_gap_with_spin_orbit_eV": 1.41, "least_direct_gap_with_spin_orbit_eV": 1.54, "dimensions_of_bonding": 3, "is_polar": false, "nearest_neighbours_Å": {"Li–Te": 2.72, "Te–Te": 2.85, "K–Te": 3.36, "K–Li": 3.53}, "neighbours": {"K1": "4 Li (1 at 3.53, 2 at 3.66 and 1 at 3.79 Å), 7 Te at 3.56 to 3.97 Å and 2 K at 3.76 and 4.03 Å", "K2": "6 Te at 3.36 to 3.69 Å and 1 K at 4.03 Å", "Li": "3 Te (2 at 2.72 and 1 at 2.74 Å), 2 Li at 3.18 Å and 4 K (1 at 3.53, 2 at 3.66 and 1 at 3.79 Å)", "Te1": "3 Li (2 at 2.72 and 1 at 2.74 Å) and 6 K at 3.36 to 3.97 Å", "Te2": "1 Te at 2.85 Å and 7 K at 3.47 to 3.69 Å"}, "lowest_mixture_of_other_formulas": [{"formula": "KLiTe", "space_group": "P4/nmm", "share_of_atoms": 0.6, "formation_energy_eV_per_atom": -1.26, "structure_is_from": "the Materials Project"}, {"formula": "K2Te2", "space_group": "Pbam", "share_of_atoms": 0.4, "formation_energy_eV_per_atom": -1.014, "structure_is_by_analogy": true}], "energy_above_that_mixture_meV_per_atom": 63}, "notes_on_the_results": {"notes": ["Through its 3 Te, Li shares edges with 2 Li, and corners with 2 Li (Li–Te–Li 127°). That count leaves out K.", "No moments survive from a start with parallel spins.", "The band gap is indirect, from the zone-boundary point k = (1, 0, 0) to the zone-boundary point k = (0, 0, 0.5). The least direct gap lies at the zone-boundary point k = (0, 0, 0.5). Here k is in the reciprocal axes of the conventional cell."], "on_the_method": {"known_error": "On compounds with a large volume per atom in our tests, it missed measured formation enthalpies by 0.06 eV per atom and volumes by 1.7% on average. Its competing phases and elements may have used any of our builds. Put on one zero, their energies agreed within 0.13 meV per atom in nine of ten, but about one magnetic run in fifty ended in another state."}}, "run_times": {"relaxation_and_ground_state": ["The learned potential PET-MAD, first guess at the structure, which DFT may not use (10 atoms): 10 s on 4 vCPUs (AMD EPYC).", "r²SCAN+rVV10 single point, 2 runs (10 atoms): 12 s (25 k-points) and 17 s (30 k-points, spin-polarised) on 4 vCPUs (Intel Xeon).", "r²SCAN+rVV10 single point (10 atoms, 120 k-points): 9 s on 16 vCPUs (Intel Xeon).", "r²SCAN+rVV10 relaxation (10 atoms, 30 k-points, 9 steps): 15 s on 16 vCPUs (Intel Xeon).", "r²SCAN+rVV10 single point with band energies (10 atoms, 30 k-points, bands at 73 k-points): 14 s on 16 vCPUs (Intel Xeon).", "r²SCAN+rVV10 single point with band energies, 2 runs (10 atoms, 30 k-points, bands at 22 k-points): 21 to 22 s each on 4 vCPUs (Intel Xeon).", "r²SCAN+rVV10+SOC single point with band energies (10 atoms, 25 k-points, bands at 10 k-points): 16 s on 16 vCPUs (Intel Xeon).", "Together these used 20 vCPU-minutes."]}}